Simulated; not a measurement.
{"formula": "Rb2PtI2Br4", "space_group": "I4/mmm", "property": "orbital make-up of the electronic states", "method": {"name": "r²SCAN+rVV10, with Löwdin's projections of the states", "program": "our DFT code", "known_error": "In our tests on 61 crystals, our DFT code and VASP agreed within 0.05 eV on a centre and 1 point on a share nine times in ten, but another choice of orbitals often changes a share by 10 to 60% of itself, and typically moves a centre by 0.1 eV, or by 0.3 for an early metal's d and 0.7 for a metal's p."}, "notes": ["Our DFT code projects the states on free atoms' orbitals, made orthogonal by Löwdin's method, and our own script averages over energy, so counts and shares are approximate.", "A shell's centre is the mean energy of the middle 80% of its filled states, over all its element's atoms, and its marks are the means around their 10% and 90% points. Its count includes its share of the bonds, so a formally empty shell has one too.", "Energies are from the valence-band top, and states are counted down to −12 eV, or −17 for Rb 4p, I 5p and Br 4p. A shell may have gaps between its marks, so its centre is a mean and needn't be a level. Weight in a distant band can pull a mark far out, and the centre too.", "The shares of the highest filled and the lowest empty state are means over any states that are degenerate with them. Those within 0.3 eV can differ, since a flatter band nearby can outweigh that state.", "The rest of the states lies in shells that aren't named, such as most elements' outer s, or in no orbital, as between the atoms. Most metals' empty p shells aren't projected on, so their neighbours' counts and shares take in part of that weight.", "These states are calculated without spin–orbit coupling, which would split Br 4p, I 5p, Pt 5d and Rb 4p.", "The remaining notes are on the crystal's structure and ground state.", "With spin–orbit coupling a gap in r²SCAN+rVV10 is usually too narrow, so it needn't be nearer the real one than the gap without."], "caution": "The crystal's structure or ground state is in some doubt; see the notes after the results.", "values": {"filled_shells": {"Rb 4p": {"electrons_per_atom": 6.0, "centre_eV": -9.82, "lower_mark_eV": -9.9, "upper_mark_eV": -9.8}, "Pt 5d": {"electrons_per_atom": 8.4, "centre_eV": -3.63, "lower_mark_eV": -4.9, "upper_mark_eV": -1.0}, "I 5p": {"electrons_per_atom": 5.3, "centre_eV": -1.44, "lower_mark_eV": -4.1, "upper_mark_eV": -0.4}, "Br 4p": {"electrons_per_atom": 5.4, "centre_eV": -2.06, "lower_mark_eV": -4.6, "upper_mark_eV": -0.7}}, "shares_within_0.3_eV_of_the_valence_band_top_percent": {"I 5p": 59, "Br 4p": 40, "the rest": 1}, "shares_within_0.3_eV_of_the_conduction_band_bottom_percent": {"Pt 5d": 36, "Br 4p": 29, "I 5p": 28, "the rest": 7}, "shares_of_the_highest_filled_state_percent": {"I 5p": 59, "Br 4p": 41}, "shares_of_the_lowest_empty_state_percent": {"I 5p": 40, "Pt 5d": 37, "Br 4p": 16, "the rest": 7}}, "structure": {"cell": {"a": 7.596, "c": 10.505}, "sites": [["Rb", "4d", 0, 0.5, 0.25], ["Pt", "2a", 0, 0, 0], ["I", "4e", 0, 0, 0.2546], ["Br", "8h", 0.2317, 0.2317, 0]], "relaxed_in": "r²SCAN+rVV10", "starting_structure": "a calculated one from the Alexandria database"}, "ground_state": {"method": "r²SCAN+rVV10", "program": "our DFT code", "energy_above_hull_meV_per_atom": 9, "magnetic_order": "none"}, "notes_on_the_results": {"notes": ["The highest energy at which Rb 4p holds most of the states is −9.75 eV, and the next band begins 4.20 eV above that.", "The remaining notes are on the crystal's structure and ground state.", "In our tests on compounds of Rh, Ir, Pd, Pt or Au with oxygen or a halogen, so narrow a gap in r²SCAN+rVV10 was typically 45 to 65% narrower than HSE06's, which may itself be too wide."]}, "run_times": {"this_property": ["Our DFT code, r²SCAN+rVV10 single point with density of states (9 atoms, 6×6×6 k-mesh, 11×11×11 k-mesh for the density of states): 35 s on 16 vCPUs (Intel Xeon)."]}}